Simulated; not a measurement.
{"formula": "SrPtAuAl5", "space_group": "Imm2", "property": "relaxed structure and formation energy", "method": {"name": "r²SCAN", "program": "dft", "known_error": "On alloys and other crystals with few anions or none in our tests, it missed measured formation enthalpies by 0.05 eV per atom and volumes by 1.5% on average. Its competing phases and elements may have used any of our builds. Put on one zero, their energies agreed within 0.13 meV per atom in nine of ten, but about one magnetic run in fifty ended in another state."}, "notes": ["A learned potential took the relaxation's first steps, and DFT finished it. No distortion of lower symmetry was looked for, except any that an order of spins or orbitals brings, so the crystal may be unstable against one.", "The values with spin–orbit coupling rest on a further run, with no atom moved. All the others leave it out.", "The hull is built from a list of measured and predicted phases of these elements, in the same method. Most of those were relaxed by a learned potential and then loosely by DFT, which in a few left the potential's cell as it was.", "In our tests the cohesive energies of 22 transition metals missed by 0.4 eV per atom on average, and a compound carries its elements' errors in proportion.", "The states at the Fermi level are averaged over about 0.1 eV.", "A label such as Al1 counts that element's sites, in the structure's order.", "The formation energy is relative to fcc Sr (ferromagnetic in r²SCAN, unlike the real metal; the moments lower that metal by about 8 meV per Sr atom), fcc Pt, fcc Au and fcc Al.", "Our list of phases has no other structure of this formula, so none was compared."], "structure": {"cell": {"a": 4.139, "b": 7.418, "c": 10.032}, "sites": [["Sr", "2a", 0, 0, 0], ["Pt", "2b", 0, 0.5, 0.239], ["Au", "2b", 0, 0.5, 0.755], ["Al", "2b", 0, 0.5, 0.0004], ["Al", "4d", 0, 0.1823, 0.6552], ["Al", "4d", 0, 0.1929, 0.3492]], "relaxed_in": "r²SCAN", "before_relaxation": {"source": "a calculated one from the Open Quantum Materials Database", "space_group": "Imm2", "cell": {"a": 4.148, "b": 7.455, "c": 10.072}, "sites": [["Sr", "2a", 0, 0, 0], ["Pt", "2b", 0, 0.5, 0.2403], ["Au", "2b", 0, 0.5, 0.754], ["Al", "2b", 0, 0.5, 0.0005], ["Al", "4d", 0, 0.1832, 0.653], ["Al", "4d", 0, 0.1943, 0.3532]]}}, "values": {"formation_energy_eV_per_atom": -0.696, "energy_above_hull_meV_per_atom": 13, "cohesive_energy_eV_per_atom": 4.3, "band_gap_eV": 0.0, "states_at_fermi_level_per_eV_per_atom": 0.24, "unenhanced_sommerfeld_coefficient_mJ_per_K2_per_mol_of_atoms": 0.58, "density_g_per_cm3": 6.63, "volume_Å3_per_atom": 19.25, "magnetic_order": "none", "formation_energy_with_spin_orbit_eV_per_atom": -0.706, "band_gap_with_spin_orbit_eV": 0.0, "states_at_fermi_level_with_spin_orbit_per_eV_per_atom": 0.24, "dimensions_of_bonding": 3, "is_polar": true, "nearest_neighbours_Å": {"Pt–Al": 2.39, "Au–Al": 2.46, "Sr–Au": 3.29}, "neighbours": {"Sr": "2 Au at 3.29 Å, 2 Pt at 3.34 Å and 14 Al at 3.43 to 3.78 Å", "Pt": "7 Al (1 at 2.39, 2 at 2.53 and 4 at 2.61 Å) and 2 Sr at 3.34 Å", "Au": "7 Al (1 at 2.46, 2 at 2.56 and 4 at 2.69 Å) and 2 Sr at 3.29 Å", "Al1": "1 Pt at 2.39 Å, 1 Au at 2.46 Å (Pt–Al–Au 180°), 8 Al (4 at 2.92 and 4 at 2.94 Å) and 2 Sr at 3.71 Å", "Al2": "1 Au at 2.56 Å, 2 Pt at 2.61 Å, 6 Al at 2.70 to 3.07 Å and 3 Sr (2 at 3.50 and 1 at 3.71 Å)", "Al3": "1 Pt at 2.53 Å, 2 Au at 2.69 Å, 6 Al at 2.86 to 3.07 Å and 3 Sr (2 at 3.43 and 1 at 3.78 Å)"}, "lowest_mixture_of_other_formulas": [{"formula": "Sr2Pt3Al8", "space_group": "P4_2/nmc", "share_of_atoms": 0.406, "formation_energy_eV_per_atom": -0.875, "structure_is_from": "OQMD"}, {"formula": "SrAuAl3", "space_group": "I4mm", "share_of_atoms": 0.312, "formation_energy_eV_per_atom": -0.539, "structure_is_by_analogy": true}, {"formula": "PtAu2Al6", "space_group": "C2/m", "share_of_atoms": 0.281, "formation_energy_eV_per_atom": -0.657, "structure_is_from": "Alexandria"}], "energy_above_that_mixture_meV_per_atom": 13}, "notes_on_the_results": {"notes": ["No moments survive from a start with parallel spins."]}, "run_times": {"relaxation_and_ground_state": ["The learned potential PET-MAD, first guess at the structure, which DFT may not use (8 atoms): 12 s on 4 vCPUs (AMD EPYC).", "r²SCAN single point, 4 runs (8 atoms): from 10 s (288 k-points, light settings) to 19 s (576 k-points) on 4 vCPUs (AMD EPYC), summing to 55 s.", "r²SCAN relaxation (8 atoms, 288 k-points, 4 steps): 9 s on 16 vCPUs (AMD EPYC).", "r²SCAN single point with band energies (8 atoms, 288 k-points, bands at 244 k-points): 15 s on 16 vCPUs (AMD EPYC).", "r²SCAN single point with density of states (8 atoms, 135 k-points, 1,080-point k-mesh for the density of states): 24 s on 4 vCPUs (AMD EPYC).", "r²SCAN+SOC single point with density of states (8 atoms, 135 k-points, 1,080-point k-mesh for the density of states): 25 s on 16 vCPUs (AMD EPYC).", "Together these used 19 vCPU-minutes."]}}